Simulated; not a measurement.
{"formula": "C8H10FeO4", "space_group": "P-1", "property": "electric field gradients and quadrupole couplings", "method": {"name": "r²SCAN+rVV10", "program": "dft", "known_error": "In our tests on 74 crystals, none a known magnet or with a U, 83 quadrupole couplings lay typically 10% from the measured ones, but small ones can be far off, and in four salts with nearly degenerate d orbitals Fe's Mössbauer splittings were mostly 1.6 to 3 times too large."}, "notes": ["The gradients are for atoms at rest. Vzz is the tensor's principal value of largest size. A coupling is the size of eQVzz/h, for the isotope's tabulated quadrupole moment Q (Stone, IAEA, INDC(NDS)-0833, 2021). A site's number counts its element's sites in the structure's order.", "The gradients are those of the magnetic state, whose order, uneven filling of the orbitals or slight distortion can give a site a gradient or an asymmetry that the structure's symmetry forbids. Where it makes a site's atoms differ, the largest is given. An NQR line leaves out the hyperfine field of that order, which would split it.", "Our tests had no ²H. Where water or a CH₃, NH₃ or NH₄ group turns, a measured coupling is an average, and can be far smaller.", "The remaining notes are on the crystal's structure and ground state.", "Without a U, the gap in r²SCAN+rVV10 of a compound with moments on an open d shell can be several times too narrow.", "r²SCAN+rVV10 can choose the wrong magnetic order, or give one to a crystal that really has none."], "caution": "Some of these results are doubtful; see the notes after them.", "values": {"sites": {"Fe": {"Vzz_1e21_V_per_m2": 9.32, "asymmetry": 0.58}, "H1": {"Vzz_1e21_V_per_m2": 2.73, "asymmetry": 0.01, "isotope": "2H", "quadrupole_coupling_size_MHz": 0.188, "highest_NQR_line_MHz": 0.142}, "H2": {"Vzz_1e21_V_per_m2": 2.61, "asymmetry": 0.07, "isotope": "2H", "quadrupole_coupling_size_MHz": 0.18, "highest_NQR_line_MHz": 0.138}, "H3": {"Vzz_1e21_V_per_m2": 2.68, "asymmetry": 0.03, "isotope": "2H", "quadrupole_coupling_size_MHz": 0.185, "highest_NQR_line_MHz": 0.14}, "H4": {"Vzz_1e21_V_per_m2": 2.78, "asymmetry": 0.02, "isotope": "2H", "quadrupole_coupling_size_MHz": 0.192, "highest_NQR_line_MHz": 0.145}, "H5": {"Vzz_1e21_V_per_m2": 2.63, "asymmetry": 0.02, "isotope": "2H", "quadrupole_coupling_size_MHz": 0.181, "highest_NQR_line_MHz": 0.137}, "H6": {"Vzz_1e21_V_per_m2": 2.76, "asymmetry": 0.01, "isotope": "2H", "quadrupole_coupling_size_MHz": 0.191, "highest_NQR_line_MHz": 0.144}, "H7": {"Vzz_1e21_V_per_m2": 2.73, "asymmetry": 0.03, "isotope": "2H", "quadrupole_coupling_size_MHz": 0.188, "highest_NQR_line_MHz": 0.143}, "H8": {"Vzz_1e21_V_per_m2": 2.7, "asymmetry": 0.02, "isotope": "2H", "quadrupole_coupling_size_MHz": 0.187, "highest_NQR_line_MHz": 0.141}, "H9": {"Vzz_1e21_V_per_m2": 2.72, "asymmetry": 0.02, "isotope": "2H", "quadrupole_coupling_size_MHz": 0.188, "highest_NQR_line_MHz": 0.142}, "H10": {"Vzz_1e21_V_per_m2": 2.76, "asymmetry": 0.02, "isotope": "2H", "quadrupole_coupling_size_MHz": 0.191, "highest_NQR_line_MHz": 0.144}, "C1": {"Vzz_1e21_V_per_m2": -0.39, "asymmetry": 0.52}, "C2": {"Vzz_1e21_V_per_m2": 0.88, "asymmetry": 0.77}, "C3": {"Vzz_1e21_V_per_m2": -0.84, "asymmetry": 0.76}, "C4": {"Vzz_1e21_V_per_m2": -0.29, "asymmetry": 0.53}, "C5": {"Vzz_1e21_V_per_m2": 3.72, "asymmetry": 0.72}, "C6": {"Vzz_1e21_V_per_m2": 0.85, "asymmetry": 0.75}, "C7": {"Vzz_1e21_V_per_m2": -0.5, "asymmetry": 0.79}, "C8": {"Vzz_1e21_V_per_m2": 3.51, "asymmetry": 0.64}, "O1": {"Vzz_1e21_V_per_m2": 10.4, "asymmetry": 0.65, "Vzz_axis": "towards a neighbouring C", "isotope": "17O", "quadrupole_coupling_size_MHz": 6.42, "highest_NQR_line_MHz": 1.8}, "O2": {"Vzz_1e21_V_per_m2": -10.9, "asymmetry": 0.83, "Vzz_axis": "at 82° to its shortest bond (to C)", "isotope": "17O", "quadrupole_coupling_size_MHz": 6.73, "highest_NQR_line_MHz": 1.83}, "O3": {"Vzz_1e21_V_per_m2": -10.6, "asymmetry": 0.89, "Vzz_axis": "at 83° to its shortest bond (to C)", "isotope": "17O", "quadrupole_coupling_size_MHz": 6.55, "highest_NQR_line_MHz": 1.76}, "O4": {"Vzz_1e21_V_per_m2": -11.3, "asymmetry": 0.7, "Vzz_axis": "at 84° to its shortest bond (to C)", "isotope": "17O", "quadrupole_coupling_size_MHz": 6.97, "highest_NQR_line_MHz": 1.94}}}, "structure": {"cell": {"a": 5.142, "b": 6.534, "c": 13.069, "alpha": 99.48, "beta": 100.93, "gamma": 102.25}, "sites": [["Fe", "2i", 0.2398, 0.3941, 0.4548], ["H", "2i", 0.0436, 0.9938, 0.1456], ["H", "2i", 0.0859, 0.9759, 0.6744], ["H", "2i", 0.1294, 0.704, 0.7859], ["H", "2i", 0.1629, 0.9408, 0.9612], ["H", "2i", 0.1771, 0.3449, 0.78], ["H", "2i", 0.258, 0.339, 0.9721], ["H", "2i", 0.312, 0.8234, 0.2188], ["H", "2i", 0.4708, 0.8476, 0.8466], ["H", "2i", 0.4514, 0.7593, 0.0336], ["H", "2i", 0.4853, 0.5107, 0.1552], ["C", "2i", 0.1678, 0.0074, 0.8899], ["C", "2i", 0.2681, 0.8644, 0.81], ["C", "2i", 0.2884, 0.9605, 0.7111], ["C", "2i", 0.3452, 0.2371, 0.9201], ["C", "2i", 0.3727, 0.8069, 0.6323], ["C", "2i", 0.3756, 0.3291, 0.8218], ["C", "2i", 0.4826, 0.1843, 0.7432], ["C", "2i", 0.5036, 0.2871, 0.6487], ["O", "2i", 0.1847, 0.6561, 0.5667], ["O", "2i", 0.293, 0.2424, 0.5733], ["O", "2i", 0.2763, 0.5782, 0.3476], ["O", "2i", 0.3784, 0.1773, 0.3635]], "relaxed_in": "r²SCAN+rVV10", "starting_structure": "a measured one from the Crystallography Open Database"}, "ground_state": {"method": "r²SCAN+rVV10", "program": "dft", "energy_above_hull_meV_per_atom": 115, "magnetic_order": "antiferromagnetic"}, "notes_on_the_results": {"notes": ["By Löwdin's projections, O2's p orbital along the axis of Vzz holds 1.80 electrons, and the two across it 1.53 each on average; O3's p orbital along the axis of Vzz holds 1.80 electrons, and the two across it 1.53 each on average; O4's p orbital along the axis of Vzz holds 1.80 electrons, and the two across it 1.52 each on average. These counts move charge from anions to cations, so they compare only between sites with like neighbours, and to about 0.03 electron. In our tests such counts followed large changes of a gradient, but not always those of about 10%.", "Where the asymmetry is near 1, Vzz's sign and axis say little."]}, "run_times": {"this_property": ["r²SCAN+rVV10 single point with electric field gradients (92 atoms, 64 k-points, spin-polarised): 1.8 min on 16 vCPUs (AMD EPYC).", "r²SCAN+rVV10 single point (92 atoms, 64 k-points, spin-polarised): 2.8 min on 16 vCPUs (AMD EPYC).", "Together these used 73 vCPU-minutes."]}}